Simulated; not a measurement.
{"formula": "ZrW2O8", "space_group": "P2_13", "property": "point defect", "of": {"defect": "Cl on O's site", "site": ["O", "4a", 0.484, 0.484, 0.484]}, "method": {"name": "HSE06 supercell at one k-point, with the atoms held where r²SCAN left them after a search in PBEsol, and corrected for its size", "program": "VASP 6.6.1, with our DFT code for the band gap and the permittivities, and pydefect 0.10.1 for the correction"}, "notes": ["Each charge's spin was chosen at a k-point that splits degenerate levels, and in PBEsol unless another came close there, so a higher one may be the true one. Only the nearest neighbours are listed, so longer bonds may be left out.", "In such a compound of W, HSE06's gap may be too wide as well as too narrow, and the levels' depths err with it.", "The remaining notes are on the crystal's structure and ground state.", "In a wide-gap oxide of Ti, V, Nb, Ta, Mo or W, the gap in r²SCAN is typically 0 to 15% below the measured edge of absorption, by our tests."], "caution": "Some of these results are doubtful; see the notes after them.", "values": {"host_band_gap_eV": 5.18, "stable_charges": null, "transition_levels": [{"charges": "+1/0", "above_valence_band_eV": 3.8, "below_conduction_band_eV": 1.38}, {"charges": "0/-1", "above_valence_band_eV": null, "below_conduction_band_eV": null}]}, "structure": {"cell": {"a": 9.21}, "sites": [["Zr", "4a", 0.2516, 0.2516, 0.2516], ["W", "4a", 0.5914, 0.5914, 0.5914], ["W", "4a", 0.8497, 0.8497, 0.8497], ["O", "4a", 0.484, 0.484, 0.484], ["O", "4a", 0.7409, 0.7409, 0.7409], ["O", "12b", 0.036, 0.8064, 0.8166], ["O", "12b", 0.0442, 0.3036, 0.188]], "relaxed_in": "r²SCAN", "starting_structure": "a measured one from the Crystallography Open Database"}, "ground_state": {"method": "r²SCAN", "program": "our DFT code", "energy_above_hull_meV_per_atom": 47, "magnetic_order": "none"}, "notes_on_the_results": {"notes": ["Charges from +1 to −1 were calculated, in a supercell of 88 atoms whose images lie 13.0 Å apart. There, at one mean-value k-point, away from Γ, VASP relaxed 13 defect structures with PBEsol, and then, with r²SCAN, the best at each charge that the defect held. A relaxation stops, often at its first step in the second functional, once it is predicted to gain under 4 meV more in the first or 8 meV in the second, and that gain is counted. One that runs out of steps may have up to 50 meV left. The size correction (after Kumagai and Oba) uses a static permittivity of 11.5. Of three sites it is on the one that is lowest at a charge of +1, by 0.62 and 0.93 eV in PBEsol. Its other charges were started only there, and on another site its levels may differ. Of the four sites that O has, only three were calculated.", "VASP then ran HSE06 on three of the defect's structures and on the perfect cell, with the atoms held. Those are the states that were stable in r²SCAN or might become so, and the hybrid hasn't tested any other charge. The valence-band top is the perfect cell's highest level, moved by r²SCAN's step from its k-point to the true top, and the gap of 5.2 eV is HSE06's by our DFT code. These values leave out spin–orbit coupling, which narrows the ground state's gap by 0.04 eV.", "The study in r²SCAN has these doubts. At a charge of −1, but for the move of the conduction-band bottom to HSE06's, electrons are bound hardly more deeply than in the perfect crystal, if at all, and may lie on the host. So that charge isn't counted. Whether a charge more negative than 0 is stable isn't known, since that turns on an energy that this method can't give. The hybrid ran only on its structures, so a level beside a charge of −1 isn't settled here either.", "As the Fermi level rises through the gap, the defect's charge seems to go from +1 to 0, then −1. (+1/0) lies 3.80 eV above the valence-band top and 1.38 eV below the conduction-band bottom. (0/−1) isn't settled, and came out 4.56 eV above the valence-band top and 0.62 eV below the conduction-band bottom.", "Counting from the valence-band top, the study from r²SCAN's energies, in the same gap, has (+1/0) at 3.88 eV; (0/−1) at 4.45 eV. Not all of that study's levels are settled.", "At a charge of +1, it has 1 W at 2.28 Å, where O had 1 W at 1.71 Å. At a charge of 0, with one unpaired electron and 74% of the atoms' spin on one W, it has 1 W at 2.32 Å, where O had 1 W at 1.71 Å. At a charge of −1, with two unpaired electrons and 62% of the atoms' spin on one W, it has 1 W at 2.36 Å, where O had 1 W at 1.71 Å.", "At a charge of −1, HSE06 leaves a force of 0.8 eV/Å, net of any in the perfect cell, on an atom, so that state might gain up to some tenths of an eV by relaxing.", "The remaining notes are on the crystal's structure and ground state.", "Another structure of this formula, one built by analogy with a form of ZrMo₂O₈, in space group C2/m, lies 5 meV per atom below the crystal."], "on_the_method": {"known_error": "Twenty donors' levels were 0.13 eV from measured ones on average, but the eight deeper than 0.1 eV were 0.3 off and the worst 1.2."}}, "run_times": {"this_property": ["Our DFT code, HSE06 single point with band energies (44 atoms, 2×2×2 k-mesh, bands at 1 k-point): 3.4 min on 16 vCPUs (AMD EPYC).", "Our DFT code, r²SCAN single point with band energies (44 atoms, 32 k-points, bands at 4 k-points): 14 s on 16 vCPUs (AMD EPYC).", "Our DFT code, r²SCAN DFPT Γ-point phonons, permittivity and Born charges with their ground state (44 atoms, 3×3×3 k-mesh, further k-points of its own for the field's response): 4.0 min on 16 vCPUs (AMD EPYC).", "pydefect, finite-size charge corrections, 15 runs: 2 to 3 s each on 4 vCPUs, summing to 32 s.", "Its runs, timed or not, include those on the perfect crystal, and the semilocal search for the defect's structures."]}}